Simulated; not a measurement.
{"formula": "Ni2AuAl", "space_group": "Pmmn", "property": "electric field gradients and quadrupole couplings", "method": {"name": "r²SCAN", "program": "our DFT code", "known_error": "These runs use's own PAW data, which differ from the ground state's."}, "notes": ["The gradients are for atoms at rest. Vzz is the tensor's principal value of largest size. A coupling is the size of eQVzz/h, for the isotope's tabulated quadrupole moment Q (Stone, IAEA, INDC(NDS)-0833, 2021).", "Spin–orbit coupling is left out, which can move the gradients at and beside Au. In our tests it moved some heavy elements' by next to nothing, and Bi's in Bi₂Se₃ by over half."], "caution": "Some of these results are doubtful; see the notes after them.", "values": {"sites": {"Ni": {"Vzz_1e21_V_per_m2": 0.91, "asymmetry": 0.65, "isotope": "61Ni", "quadrupole_coupling_size_MHz": 3.57, "highest_NQR_line_MHz": 1.91}, "Au": {"Vzz_1e21_V_per_m2": 5.65, "asymmetry": 0.51, "Vzz_axis": "along b (towards a neighbouring Al)", "isotope": "197Au", "quadrupole_coupling_size_MHz": 74.8, "highest_NQR_line_MHz": 39.0}, "Al": {"Vzz_1e21_V_per_m2": 0.3, "asymmetry": 0.21, "isotope": "27Al", "quadrupole_coupling_size_MHz": 1.07, "highest_NQR_line_MHz": 0.319}}}, "structure": {"origin_choice": 2, "cell": {"a": 4.233, "b": 5.354, "c": 4.519}, "sites": [["Ni", "4e", 0.25, 0.5025, 0.1682], ["Au", "2a", 0.25, 0.25, 0.6731], ["Al", "2b", 0.25, 0.75, 0.697]], "relaxed_in": "r²SCAN", "starting_structure": "a calculated one from the Alexandria database"}, "ground_state": {"method": "r²SCAN", "program": "our DFT code", "energy_above_hull_meV_per_atom": 72, "magnetic_order": "none"}, "notes_on_the_results": {"notes": ["By Löwdin's projections in our DFT code, Au's d orbitals hold 9.59 electrons, and dxy + dx²−y² − (dxz + dyz)/2 − dz² is +0.01, with z along the axis of Vzz. These counts move charge from anions to cations, so they compare only between sites with like neighbours, and to about 0.03 electron. A positive imbalance makes Vzz more positive, but uneven p orbitals, which aren't counted, often outweigh it.", "The gradient at Au is less sure than the known error says. Those of linear gold(I) were 11 to 38% too small, and those of square-planar gold(III) up to 1.9 mm/s off, most of all where the measured one is near zero.", "The gradient at Ni is less sure than the known error says. In our repeats of gradients over 0.3 × 10²¹ V/m² that passed our other checks, our DFT code's and VASP's sizes differed by over a quarter at 17 of 48 sites of Ni, against 4% of the sites of most other elements.", "At Ni and Al, a coarser mesh of k-points may change the gradient by up to a quarter, or by 0.04 × 10²¹ V/m² where it is small."]}, "run_times": {"this_property": ["Our DFT code, r²SCAN single point with electric field gradients (8 atoms, 3,696 k-points): 48 s on 4 vCPUs (Intel Xeon).", "Our DFT code, r²SCAN single point with electric field gradients on a coarser k-mesh as a check (8 atoms, 1,760 k-points): 46 s on 4 vCPUs (Intel Xeon).", "Our DFT code, r²SCAN single point (8 atoms, 864 k-points): 51 s on 4 vCPUs (Intel Xeon).", "Together these used 9.7 vCPU-minutes."]}}